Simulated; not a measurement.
{"formula": "Hf6ZnSb2", "space_group": "P-62m", "property": "plasma frequency and Fermi velocity", "method": {"name": "r²SCAN", "program": "The DFT code and BoltzTraP2 26.3.1", "known_error": "In our tests on 28 metals, its plasma frequencies missed the measured ones by 13% in the median and were mostly too high, most of all in the magnets Fe and FeSn, at 1.7 and 2.6 times the measured."}, "notes": ["BoltzTraP2 interpolated the bands from 108 irreducible k-points. The sums over the Fermi surface are at 300 K, without spin–orbit coupling. The plasma frequency is Drude's, unscreened. All electrons are taken to have one mean free path λ, which isn't calculated. Correlations that make electrons heavier are left out."], "structure": {"cell": {"a": 7.578, "c": 3.803}, "sites": [["Hf", "3f", 0.4012, 0, 0], ["Hf", "3g", 0.7577, 0, 0.5], ["Zn", "1a", 0, 0, 0], ["Sb", "2d", "1/3", "2/3", 0.5]], "relaxed_in": "r²SCAN", "starting_structure": "a calculated one from the Alexandria database"}, "values": {"plasma_frequency_eV": 2.8, "rms_fermi_velocity_1e5_m_per_s": 4.1, "resistivity_times_mean_free_path_1e-16_ohm_m2": 25.7, "lowest_plasma_frequency_eV": 1.73, "highest_plasma_frequency_eV": 4.19, "resistivity_times_mean_free_path_along_best_axis_1e-16_ohm_m2": 11.5, "resistivity_times_mean_free_path_along_worst_axis_1e-16_ohm_m2": 68.0}, "ground_state": {"method": "r²SCAN", "program": "dft", "energy_above_hull_meV_per_atom": 0, "magnetic_order": "none"}, "notes_on_the_results": {"notes": ["The plasma frequency is 1.73 eV in the ab plane and 4.19 along c, with a root mean square of 2.80. On their own k-mesh, these sums have 0.38 states per eV and atom at the Fermi level.", "The resistivity times λ is 68.0 × 10⁻¹⁶ Ω m² in the ab plane and 11.5 along c, with a harmonic mean of 25.7."]}, "run_times": {"this_property": ["r²SCAN single point with band energies, 2 runs (9 atoms, 270 k-points): 31 s (bands at 49 k-points) and 41 s (bands at 108 k-points) on 4 vCPUs (AMD EPYC).", "r²SCAN single point with band energies (9 atoms, 270 k-points, bands at 320 k-points): 32 s on 16 vCPUs (AMD EPYC).", "BoltzTraP2, band interpolation and Boltzmann transport, 2 runs (9 atoms, 7 bands): 3 s (108 irreducible k-points) and 4 s (49 irreducible k-points) on 4 vCPUs (AMD EPYC).", "Together these used 14 vCPU-minutes."]}}